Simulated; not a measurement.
{"formula": "Ti3Se4", "space_group": "C2/m", "property": "dilute substitutional solute", "of": {"solute": "Cu"}, "method": {"name": "r²SCAN supercell, relaxed in a fixed cell and corrected for its strain", "program": "dft", "known_error": "In pure non-magnetic metals, plain r²SCAN missed 22 measured heats of solution by 0.13 eV on average and up to 0.5, 32 changes of volume by 0.6 Å³ and up to 3.8, with transition metals' the worst, and 18 bindings with a vacancy by 0.07 eV and up to 0.2, and all three heats at saturation were 0.3 to 0.7 eV too high; no compound was checked; no magnet was checked in this functional."}, "notes": ["One atom of Cu took the place of one of Ti or Se in an antiferromagnetic supercell of 70 atoms that repeats every 11.4 Å, and the atoms were relaxed in the fixed cell. Each of four unlike sites was calculated.", "An element's sites are numbered in the order in which the structure lists them.", "The remaining notes are on the crystal's structure and ground state.", "A real form can lie above another if it is made at high pressure or temperature. DFT can also misrank two forms, as r²SCAN puts rutile above anatase, and hcp Co above bcc.", "Without a U, r²SCAN can turn an insulating sulfide or selenide with moments into a metal, as r²SCAN did GaV₄S₈ in our tests, though most such metals had no gap in HSE06 either.", "r²SCAN can give a metal moments that are too large, or that the real one lacks, and can choose the wrong order."], "caution": "The crystal's structure or ground state is in some doubt; see the notes after the results.", "values": {"replaces": "Ti", "site": ["Ti", "2a", 0, 0, 0], "heat_of_solution_from_its_element_eV": 0.51, "chemical_potential_of_the_replaced_atom_for_that_heat_from_its_element_eV": -1.29, "heat_of_solution_at_saturation_eV": 0.51, "change_of_volume_Å3_per_solute_atom": -3.5}, "structure": {"cell": {"a": 13.638, "b": 3.614, "c": 6.459, "beta": 117.57}, "sites": [["Ti", "2a", 0, 0, 0], ["Ti", "4i", 0.2523, 0, 0.2944], ["Se", "4i", 0.1133, 0, 0.4523], ["Se", "4i", 0.3656, 0, 0.0292]], "relaxed_in": "r²SCAN", "starting_structure": "a calculated one from the Materials Project"}, "ground_state": {"method": "r²SCAN", "program": "dft", "energy_above_hull_meV_per_atom": 10, "magnetic_order": "antiferromagnetic", "kind_of_order_is_decided_in_this_method": false}, "notes_on_the_results": {"notes": ["Its heat of solution on Ti1 is 0.51 eV, counted from fcc Cu (space group Fm-3m). That is for the growth of the host that favours the solute most, with a chemical potential, counted from the element at 0 K, of −1.29 eV for Ti, in equilibrium with solid Ti₂Se₃ from OQMD. The heat would be 0.91 eV on Ti2, 1.95 eV on Se2 and 2.12 eV on Se1, in the growth that favours each. So those differences needn't be site preferences. The Cu prefers the site of Ti1 to that of Se2 by 1.84 eV where the host is grown poorest in Ti, and the site of Ti1 to that of Se2 by 0.89 eV where it is poorest in Se. None of the compounds of Cu that were calculated would form first in that growth, so the heat at saturation is the same. The higher the heat at saturation, the less dissolves.", "With the Cu on Ti1, relaxing moves the nearest atoms: 6 Se by 0.01 Å inwards on average; 2 Ti by 0.04 Å inwards. The Cu stays on the site, and as nearest neighbours has 6 Se at 2.57 to 2.64 Å and 2 Ti at 3.03 Å. By the cell's stress and the host's bulk modulus, each atom of Cu would shrink the crystal by 3.5 Å³, or 17% of a mean atom's volume. The Cu itself has next to no moment. The cell has a net moment of 0.90 μB.", "On Ti2 the Cu would change the volume by −1.3 Å³, and has 6 Se at 2.37 to 3.13 Å and 2 Ti at 2.91 Å. On Se2 it would change the volume by −5.6 Å³, and has 5 Ti at 2.68 to 2.79 Å. On Se1 it would change the volume by −6.4 Å³, and has 4 Ti at 2.69 to 2.78 Å and 1 Se at 2.79 Å.", "No site between the atoms was calculated. Each cell was relaxed again after the Cu had been pushed 0.3 Å off its place, so that no symmetry could hold it. That gained no more than 0.02 eV. A lower form may still have been missed. Zero-point motion and the entropy of vibrations are left out.", "The remaining notes are on the crystal's structure and ground state.", "The crystal lies 10 meV per atom above another structure of this formula, one from the Materials Project in space group P6_3/m.", "The magnetic order is undecided, since the lowest states are too close to rank with confidence."]}, "run_times": {"this_property": ["Choice of a supercell: 2 s on 16 vCPUs (AMD EPYC).", "r²SCAN single point (14 atoms, 625 k-points, spin-polarised): 43 s on 16 vCPUs (AMD EPYC).", "r²SCAN single point, 16 runs (spin-polarised): from 35 s (14 atoms, 625 k-points) to 16 min (70 atoms, 5×5×5 k-mesh) on 16 vCPUs (AMD EPYC), summing to 96 min.", "r²SCAN single point (70 atoms, 5×5×5 k-mesh, spin-polarised): 8.4 min on 32 vCPUs (AMD EPYC).", "r²SCAN relaxation in a fixed cell, 12 runs (70 atoms, 18 k-points, spin-polarised): from 1.7 min (5 steps) to 9.7 min (6 steps) on 16 vCPUs (AMD EPYC), summing to 67 min.", "Together these used 48 vCPU-hours.", "Its runs, timed or not, include those on the perfect crystal, but not any shared ones behind its elements' energies and its competing phases."]}}